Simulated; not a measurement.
{"material": "amorphous SiO₂/largely crystalline HfO₂ with an oxide layer of 75% Hg and 25% Ta", "family": "dipole layers between amorphous silica and largely crystalline hafnia", "design": {"dopant": "Hg", "codopant": "Ta", "share": 25}, "added_cations_1e14_per_cm2": {"Hg": 5.44, "Ta": 1.81}, "method": "Learned potentials made this structure. NEP89 quenched the two films, and PET-MAD relaxed them, and then, with every mass set to 25 u, melted the middle of the stack at 5000 K, held it at 3200 K for 4.5 ps, cooled it to 1400 K in 9 ps and then to 100 K, and relaxed it. r²SCAN at 500 eV (PAW, Γ point, dipole correction) then relaxed it for up to 12 steps, towards 0.12 eV/Å. Atoms tagged 0 stayed where the potentials put them, and those tagged 2 moved as one body. The undoped stacks' and crystalline oxides' values were calculated beforehand in the DFT code, with the same PAW files. A threshold shift is the vacuum step of a blank, which is the same stack with a layer of HfO₂, less this stack's.", "check_against_measurements": "This method missed its check: for six elements, differences between mean shifts were 0.32 V off, where 0.25 was allowed and predicting no change gives 0.44. That supports a large change's direction, and not its size. The other quantities are unchecked. No measured shift was compared for Hg.", "limits": "There is no silicon channel, gate metal or fixed charge, and the layer was put at the interface by hand. The potentials have no explicit long-range electrostatics. PET-MAD's energies favour large dipoles more than r²SCAN's do, so it probably exaggerates differences between layers. The slab's free faces can set its gap. The melt's height is fixed by an assumed volume for each oxide, which the added thickness mostly repeats.", "note": "This is one small glass. Its step scatters from glass to glass by 0.6 to 1.2 V, depending on the layer, so only the mean of many is a prediction. A state's shares are as the DFT code divides it among the atoms, and another division would give other shares.", "zero_of_the_shifts": "The blank only adds HfO₂ to HfO₂, which should shift nothing, yet its vacuum step lies 0.26 ± 0.05 V from that of the stack with no layer, for an unknown cause. So the zero of these shifts is unsure by about that much, and those from the blank were mostly more negative than the measured ones.", "r2SCAN": {"vacuum_step_hafnia_less_silica_eV": 0.289, "slab_gap_eV": 1.634, "highest_filled_state_shares": {"O": 0.95, "Si": 0.0, "Hf": 0.04, "Hg": 0.0, "Ta": 0.0}, "lowest_empty_state_shares": {"O": 0.46, "Si": 0.03, "Hf": 0.03, "Hg": 0.47, "Ta": 0.01}, "threshold_shift_V": -1.579, "largest_force_left_eV_per_angstrom": 1.572, "dopants": {"Hg": {"effective_coordination_number": 2.68, "oxygen_bond_angstrom": 2.12, "share_of_its_oxygens_on_Si": 0.67, "share_of_its_oxygens_on_Hf": 0.4}, "Ta": {"effective_coordination_number": 4.37, "oxygen_bond_angstrom": 1.902, "share_of_its_oxygens_on_Si": 0.22, "share_of_its_oxygens_on_Hf": 0.67}}, "Si_O_Si_bridges": 43, "oxygens_on_one_Si": 10, "O_O_bonds": 0}, "structure_from_the_learned_potentials": {"cell_angstrom": [10.5, 10.5, 29.0], "elements": "O Si O Si O O O Si Si Si Si O O O O O O O Si O O O O O O O O Si Si O O O Si Si Si Si O O O O O Si O Si Si O O Si O O O Si Si Si O O Si O O O O O O O O O O Si Si O O Si O O O Hf Hf O O O O Hf Hf O O Hf O O O Hf Hf O Hf O O O O O O Hf Hf Hf O Hf Hf O O O O O O O O O Hf Hf Hf O O O O Hf Hf O O O Hf O O Hf O Hf Hf O Hf O O O O Hf O O O O O O O Hg O O O Ta Ta Hg Hg O O Hg Hg O O O Hg", "tags": "0001110010001000011100110010001011000011000011100001111111001111101111101221112211222212211111211122221112111111111222212222221111212121221222221111111111111111111", "positions_angstrom": [[5.39, 8.342, 5.696], [2.246, 3.444, 5.78], [2.34, 6.485, 7.764], [2.251, 8.192, 11.786], [9.118, 5.246, 10.56], [6.162, 9.549, 12.675], [1.194, 2.421, 5.062], [0.856, 8.887, 6.278], [7.831, 4.469, 9.941], [4.861, 2.137, 6.394], [2.404, 6.354, 6.135], [0.125, 1.775, 7.388], [9.578, 9.72, 10.367], [1.341, 10.381, 5.841], [5.27, 7.155, 8.012], [6.27, 3.005, 6.406], [5.158, 4.375, 8.255], [3.283, 3.534, 9.907], [9.7, 0.229, 14.586], [5.725, 7.056, 12.227], [3.773, 2.955, 5.488], [7.704, 4.504, 8.29], [9.395, 8.058, 12.44], [3.972, 5.327, 11.506], [3.962, 6.274, 5.766], [1.108, 8.76, 7.876], [2.393, 8.22, 9.999], [6.443, 4.4, 7.259], [5.823, 9.786, 6.31], [7.312, 9.922, 5.721], [7.279, 0.389, 10.015], [1.628, 7.661, 5.54], [5.542, 5.487, 11.906], [6.987, 1.792, 10.748], [0.986, 2.712, 8.368], [5.941, 8.342, 8.867], [6.418, 5.698, 6.267], [5.719, 9.681, 7.938], [3.658, 8.828, 12.229], [1.181, 9.424, 11.828], [4.353, 1.982, 7.946], [0.433, 1.247, 5.884], [5.031, 0.62, 5.836], [8.786, 10.09, 6.274], [10.042, 9.42, 11.927], [5.18, 8.62, 10.237], [1.766, 6.894, 12.468], [1.553, 7.498, 8.778], [9.752, 8.802, 6.011], [9.444, 0.815, 5.422], [1.853, 4.984, 5.445], [2.821, 4.198, 11.326], [0.147, 5.13, 10.053], [5.216, 8.55, 11.868], [8.295, 1.022, 14.774], [0.522, 0.811, 15.31], [7.324, 1.964, 13.896], [5.547, 2.367, 10.23], [0.121, 3.906, 9.015], [8.699, 10.322, 7.889], [7.548, 8.357, 9.183], [7.067, 1.609, 12.332], [6.513, 5.111, 10.633], [0.394, 6.613, 9.42], [1.465, 1.795, 9.607], [2.088, 3.343, 7.379], [1.314, 4.758, 11.09], [8.298, 9.816, 9.376], [4.595, 3.09, 9.118], [8.062, 2.908, 10.304], [2.698, 3.198, 12.598], [5.295, 6.881, 6.41], [3.682, 0.724, 19.952], [7.761, 0.684, 23.934], [7.433, 9.434, 22.12], [4.706, 5.924, 19.66], [7.439, 0.581, 18.85], [0.534, 7.775, 20.312], [10.202, 0.688, 23.883], [4.904, 9.44, 21.924], [5.88, 4.651, 13.203], [3.968, 3.889, 17.083], [1.07, 4.183, 22.409], [2.51, 4.182, 23.935], [4.951, 7.688, 23.882], [8.907, 5.934, 23.509], [3.68, 7.769, 19.757], [7.761, 4.183, 23.938], [2.184, 2.433, 22.121], [10.088, 2.473, 19.702], [7.172, 7.678, 18.609], [0.34, 9.489, 17.742], [7.342, 4.007, 18.378], [6.261, 1.005, 20.307], [2.511, 0.682, 23.935], [8.462, 9.307, 18.71], [3.113, 2.09, 16.706], [0.927, 0.66, 20.304], [7.433, 2.435, 22.122], [3.655, 5.933, 23.51], [3.656, 9.432, 23.509], [6.32, 4.185, 22.41], [8.947, 0.724, 20.153], [10.445, 5.852, 19.683], [10.294, 9.629, 19.801], [2.183, 9.434, 22.121], [8.985, 4.308, 19.507], [7.305, 8.016, 16.581], [7.854, 6.346, 14.437], [0.845, 4.098, 20.321], [5.82, 9.507, 18.477], [3.686, 4.02, 19.219], [8.064, 3.416, 13.973], [6.076, 4.146, 20.288], [4.732, 2.45, 19.878], [1.07, 0.684, 22.41], [8.907, 2.434, 23.511], [10.202, 4.189, 23.879], [10.156, 2.441, 21.925], [2.992, 9.834, 17.775], [7.762, 7.683, 23.934], [1.071, 7.684, 22.407], [8.906, 9.433, 23.51], [2.511, 7.682, 23.933], [10.155, 9.443, 21.923], [10.154, 5.942, 21.924], [2.242, 6.473, 16.604], [1.172, 6.105, 18.242], [9.023, 6.867, 18.438], [9.644, 8.16, 16.838], [2.183, 5.932, 22.12], [1.652, 0.8, 17.028], [6.32, 7.684, 22.409], [5.706, 2.66, 18.087], [6.32, 0.683, 22.408], [5.383, 4.568, 15.831], [7.434, 5.933, 22.123], [10.202, 7.689, 23.88], [6.219, 7.436, 20.318], [3.656, 2.433, 23.511], [4.906, 2.439, 21.926], [4.951, 4.188, 23.882], [4.952, 0.685, 23.881], [4.904, 5.942, 21.925], [9.335, 9.264, 15.182], [0.634, 2.016, 18.1], [9.787, 0.152, 12.944], [5.319, 7.829, 16.002], [7.959, 4.475, 16.555], [2.485, 4.647, 15.898], [3.406, 7.755, 15.578], [4.062, 9.533, 19.231], [7.058, 4.746, 14.918], [0.794, 4.052, 14.318], [4.283, 2.594, 13.683], [6.302, 5.837, 18.347], [8.358, 2.208, 18.246], [2.039, 10.417, 9.697], [7.485, 8.405, 13.834], [5.901, 1.983, 14.667], [0.405, 7.081, 15.837], [3.86, 5.956, 17.751], [10.314, 6.377, 13.573]]}, "structure_after_r2SCAN": {"cell_angstrom": [10.5, 10.5, 29.0], "elements": "O Si O Si O O O Si Si Si Si O O O O O O O Si O O O O O O O O Si Si O O O Si Si Si Si O O O O O Si O Si Si O O Si O O O Si Si Si O O Si O O O O O O O O O O Si Si O O Si O O O Hf Hf O O O O Hf Hf O O Hf O O O Hf Hf O Hf O O O O O O Hf Hf Hf O Hf Hf O O O O O O O O O Hf Hf Hf O O O O Hf Hf O O O Hf O O Hf O Hf Hf O Hf O O O O Hf O O O O O O O Hg O O O Ta Ta Hg Hg O O Hg Hg O O O Hg", "tags": "0001110010001000011100110010001011000011000011100001111111001111101111101221112211222212211111211122221112111111111222212222221111212121221222221111111111111111111", "positions_angstrom": [[5.39, 8.342, 5.696], [2.246, 3.444, 5.78], [2.34, 6.485, 7.764], [2.094, 8.199, 11.81], [9.097, 5.299, 10.54], [5.919, 9.664, 12.637], [1.194, 2.421, 5.062], [0.856, 8.887, 6.278], [7.779, 4.561, 9.933], [4.861, 2.137, 6.394], [2.404, 6.354, 6.135], [0.125, 1.775, 7.388], [9.62, 10.018, 10.3], [1.341, 10.381, 5.841], [5.27, 7.155, 8.012], [6.27, 3.005, 6.406], [5.158, 4.375, 8.255], [3.239, 3.614, 9.868], [9.822, 0.702, 14.451], [5.693, 7.091, 12.258], [3.773, 2.955, 5.488], [7.704, 4.504, 8.29], [9.08, 8.638, 12.43], [3.895, 5.402, 11.494], [3.962, 6.274, 5.766], [1.108, 8.76, 7.876], [2.304, 8.228, 10.039], [6.443, 4.4, 7.259], [5.823, 9.786, 6.31], [7.312, 9.922, 5.721], [7.236, 0.495, 9.995], [1.628, 7.661, 5.54], [5.498, 5.567, 11.784], [6.919, 1.868, 10.775], [0.986, 2.712, 8.368], [5.941, 8.342, 8.867], [6.418, 5.698, 6.267], [5.719, 9.681, 7.938], [3.548, 8.653, 12.241], [1.12, 9.496, 11.85], [4.353, 1.982, 7.946], [0.433, 1.247, 5.884], [5.031, 0.62, 5.836], [8.786, 10.09, 6.274], [10.0, 9.821, 11.893], [5.111, 8.578, 10.215], [1.496, 6.918, 12.475], [1.553, 7.498, 8.778], [9.752, 8.802, 6.011], [9.444, 0.815, 5.422], [1.853, 4.984, 5.445], [2.779, 4.228, 11.316], [0.122, 5.142, 10.033], [5.124, 8.554, 11.857], [8.308, 1.231, 14.715], [0.547, 1.595, 15.119], [7.361, 2.213, 13.843], [5.469, 2.424, 10.274], [0.121, 3.906, 9.015], [8.699, 10.322, 7.889], [7.541, 8.437, 9.25], [7.036, 1.65, 12.36], [6.452, 5.312, 10.471], [0.371, 6.617, 9.387], [1.486, 1.806, 9.607], [2.088, 3.343, 7.379], [1.27, 4.784, 11.096], [8.273, 9.918, 9.387], [4.555, 3.111, 9.112], [7.969, 3.023, 10.387], [2.67, 3.165, 12.535], [5.295, 6.881, 6.41], [3.594, 1.49, 19.614], [7.77, 1.424, 23.49], [7.442, 10.174, 21.676], [4.698, 6.64, 19.258], [7.458, 1.233, 18.392], [0.437, 8.482, 19.895], [10.21, 1.429, 23.439], [4.913, 10.18, 21.48], [5.953, 4.581, 12.927], [4.014, 4.544, 16.722], [1.079, 4.924, 21.965], [2.519, 4.922, 23.492], [4.96, 8.428, 23.438], [8.915, 6.674, 23.065], [3.709, 8.467, 19.399], [7.77, 4.924, 23.494], [2.192, 3.174, 21.677], [10.053, 3.186, 19.302], [7.087, 8.383, 17.99], [0.578, 10.215, 17.497], [7.299, 4.736, 18.089], [6.206, 1.644, 19.828], [2.52, 1.423, 23.491], [8.546, 9.942, 18.086], [3.091, 2.709, 16.337], [0.888, 1.407, 19.84], [7.442, 3.175, 21.678], [3.664, 6.673, 23.066], [3.665, 10.172, 23.065], [6.329, 4.925, 21.966], [8.895, 1.377, 19.732], [10.374, 6.57, 19.313], [10.253, 10.355, 19.439], [2.192, 10.174, 21.677], [8.942, 5.022, 19.214], [6.754, 8.636, 15.963], [7.998, 6.442, 13.887], [0.846, 4.875, 19.814], [5.898, 10.216, 18.096], [3.673, 4.728, 18.857], [8.211, 3.601, 13.848], [6.066, 4.874, 19.866], [4.679, 3.131, 19.49], [1.078, 1.424, 21.966], [8.916, 3.174, 23.067], [10.21, 4.929, 23.435], [10.164, 3.181, 21.481], [3.232, 10.482, 17.587], [7.77, 8.424, 23.491], [1.08, 8.424, 21.963], [8.915, 10.174, 23.066], [2.519, 8.422, 23.489], [10.164, 10.183, 21.479], [10.163, 6.683, 21.48], [2.134, 7.03, 16.095], [0.979, 7.245, 17.752], [8.901, 7.437, 17.98], [10.084, 8.586, 16.741], [2.192, 6.672, 21.677], [1.766, 1.324, 17.012], [6.329, 8.424, 21.965], [5.649, 3.388, 17.68], [6.329, 1.423, 21.965], [5.365, 5.171, 15.427], [7.442, 6.673, 21.679], [10.211, 8.429, 23.436], [6.278, 8.187, 19.808], [3.665, 3.173, 23.067], [4.914, 3.18, 21.483], [4.96, 4.928, 23.438], [4.96, 1.425, 23.437], [4.913, 6.682, 21.481], [9.754, 9.738, 15.088], [0.646, 2.804, 17.673], [9.996, 0.692, 12.812], [4.749, 8.734, 15.614], [7.977, 5.042, 16.231], [2.407, 5.136, 15.44], [2.846, 8.57, 15.125], [4.256, 10.248, 19.112], [7.095, 5.011, 14.6], [1.208, 3.586, 14.76], [4.33, 2.728, 13.613], [6.206, 6.521, 17.885], [8.328, 2.934, 17.918], [1.99, 10.41, 9.68], [7.499, 8.894, 13.936], [6.001, 2.395, 14.694], [0.296, 7.312, 15.357], [3.715, 6.57, 17.304], [10.026, 6.53, 13.242]]}, "run_times": ["melt and quench of 2 cells with the learned potential PET-MAD, 64 runs (163 atoms): 2,090 to 4,747 s each on 4 vCPUs (AMD EPYC, Intel Xeon).", "r²SCAN relaxation, 121 runs (163 atoms): 178 to 1,068 s each on 16 vCPUs (AMD EPYC, Intel Xeon).", "HSE06 single point, 3 runs (163 atoms): 569 to 988 s each on 16 vCPUs (AMD EPYC, Intel Xeon)."]}